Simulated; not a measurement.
{"formula": "BaPd2Sn3", "space_group": "C2/m", "property": "Bader charges", "method": {"name": "r²SCAN, with Bader's analysis of the density", "program": "our DFT code", "known_error": "In our tests on over 100 crystals, our DFT code's and VASP's mean charges of an element differed by 0.01 e in the median, and by about 0.3 e at most, in perchlorates, where our DFT code's match a calculation with all the electrons."}, "notes": ["Sites are numbered by element in the order of the structure's list, and are given only where an element's atoms differ by 0.05 e or more.", "A Bader charge is not an oxidation state: in a salt it's usually smaller, and in an alloy it also counts how the atoms share the space.", "Our own script averages the atoms' charges, and gives any maximum of the density on a bond between two like atoms of a non-metal or metalloid to those atoms.", "Electrons between the atoms, as in an electride, count as an atom's unless the density has a maximum there.", "The values leave out spin–orbit coupling."], "values": {"mean_charges_e": {"Ba": 1.27, "Pd": -0.78, "Sn": 0.1}, "charges_of_unlike_sites_e": {"Pd1": -0.82, "Pd2": -0.74, "Pd3": -0.77, "Sn1": -0.04, "Sn2": 0.14, "Sn3": 0.17, "Sn4": 0.08, "Sn5": 0.07}, "mean_basin_volumes_Å3": {"Ba": 26.6, "Pd": 23.2, "Sn": 24.7}}, "structure": {"cell": {"a": 17.982, "b": 4.629, "c": 11.132, "beta": 107.69}, "sites": [["Ba", "2a", 0, 0, 0], ["Ba", "4i", 0.1564, 0, 0.7041], ["Pd", "4i", 0.1961, 0, 0.1125], ["Pd", "4i", 0.3567, 0, 0.5575], ["Pd", "4i", 0.4853, 0, 0.2309], ["Sn", "2d", 0, 0.5, 0.5], ["Sn", "4i", 0.0448, 0, 0.352], ["Sn", "4i", 0.2171, 0, 0.3767], ["Sn", "4i", 0.3333, 0, 0.0482], ["Sn", "4i", 0.3699, 0, 0.809]], "relaxed_in": "r²SCAN", "starting_structure": "a calculated one from the Alexandria database"}, "ground_state": {"method": "r²SCAN", "program": "our DFT code", "energy_above_hull_meV_per_atom": 67, "magnetic_order": "none"}, "run_times": {"this_property": ["Our DFT code, r²SCAN single point with Bader charges (18 atoms, 240 k-points): 51 s on 16 vCPUs (Intel Xeon)."]}}